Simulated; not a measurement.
{"formula": "Ca3MgTe4", "space_group": "P4/mmm", "property": "surface energy and band edges", "of": {"face": "(1 1 0)", "termination": "Ca3MgTe4, with Ca3MgTe4 at 3.13 Å beneath it as cut"}, "method": {"name": "r²SCAN+rVV10 on a slab, with HSE06 for the band edges that are marked so", "program": "dft", "known_error": "In our tests on ten faces, ionisation energies were on average 0.4 eV off in HSE06 and 0.8 in r²SCAN, and up to 1.1 and 1.7 too low (MgO), and seven faces' affinities 0.3 and 0.4 eV off on average, and up to 0.9 and 1.2; the surface energy is untested."}, "notes": ["The cut breaks 7.7 Ca–Te (3.13 Å) and 2.6 Mg–Te (3.13 Å) bonds per nm², for the two new faces together.", "The slab is bare and stoichiometric. A learned potential (PET-OMat) chose its cut and starting positions, from which r²SCAN+rVV10 relaxed it, with its middle held. A reconstruction may have been missed.", "The remaining notes are on the crystal's structure and ground state.", "The gap in r²SCAN+rVV10 is typically 20 to 30% too narrow, by our tests.", "With spin–orbit coupling a gap in r²SCAN+rVV10 is usually too narrow, so it needn't be nearer the real one than the gap without."], "structure": {"cell": {"a": 4.432, "c": 12.46}, "sites": [["Ca", "1a", 0, 0, 0], ["Ca", "2h", 0.5, 0.5, 0.2533], ["Mg", "1b", 0, 0, 0.5], ["Te", "1c", 0.5, 0.5, 0], ["Te", "1d", 0.5, 0.5, 0.5], ["Te", "2g", 0, 0, 0.259]], "relaxed_in": "r²SCAN+rVV10", "starting_structure": "a calculated one from the Alexandria database", "slab": {"atoms": 48, "thickness_A": 18.8, "surface_cell": {"a": 6.27, "b": 12.46, "gamma": 90.0}}}, "values": {"surface_energy_J_per_m2": 0.41, "ionisation_energy_eV": 4.7, "electron_affinity_eV": 2.85, "ionisation_energy_hse06_eV": 4.86, "electron_affinity_hse06_eV": 2.77, "gap_at_face_eV": 1.84, "tensile_surface_stress_averaged_over_directions_N_per_m": 0.7, "outer_atoms_move_out_from_slab_middle_A": {"Ca": -0.05, "Mg": -0.43, "Te": {"least": -0.22, "greatest": 0.17}}}, "ground_state": {"method": "r²SCAN+rVV10", "program": "dft", "energy_above_hull_meV_per_atom": 36, "magnetic_order": "none"}, "notes_on_the_results": {"notes": ["The values leave out spin–orbit coupling, which takes the crystal's gap from 1.84 to 1.57 eV, and can move both band edges."]}, "run_times": {"this_property": ["The learned potential PET-OMat, first guess at the structure, which DFT may not use (8 atoms): 10 s on 4 vCPUs (AMD EPYC).", "The learned potential PET-OMat, screening and relaxations of candidate slabs, 3 runs (at most 128 atoms): from 30 s (1 face) to 4.5 min (14 faces) on 16 vCPUs (AMD EPYC), summing to 6.5 min.", "r²SCAN+rVV10 single point, 10 runs (cell with vacuum): from 14 s (32 atoms, 8 k-points) to 91 s (96 atoms, 4 k-points) on 16 vCPUs, summing to 7.4 min.", "r²SCAN+rVV10 single point, 13 runs: from 9 s (8 atoms, 50 k-points) to 44 s (32 atoms, 2 k-points, cell with vacuum) on 4 vCPUs (Intel Xeon), summing to 5.4 min.", "r²SCAN+rVV10 relaxation in a fixed cell, 9 runs (cell with vacuum): from 11 s (16 atoms, 16 k-points, 4 steps) to 65 s (48 atoms, 9 k-points, 5 steps) on 16 vCPUs, summing to 6.0 min.", "r²SCAN+rVV10 relaxation in a fixed cell (8 atoms, 16 k-points, cell with vacuum, 4 steps): 24 s on 4 vCPUs (Intel Xeon).", "r²SCAN+rVV10 single point with band energies, 5 runs (cell with vacuum): from 9 s (16 atoms, 25 k-points, bands at 23 k-points) to 2.4 min (32 atoms, 15 k-points, bands at 26 k-points) on 16 vCPUs, summing to 7.0 min.", "r²SCAN+rVV10 single point with band energies (8 atoms, 36 k-points, bands at 1 k-point): 9 s on 4 vCPUs (Intel Xeon).", "HSE06 single point with band energies (8 atoms, 36 k-points, bands at 2 k-points): 7 s on 16 vCPUs (AMD EPYC).", "HSE06 single point, 5 runs (cell with vacuum): from 12 s (8 atoms, 9 k-points) to 1.9 min (64 atoms, 2 k-points) on 16 vCPUs, summing to 3.4 min.", "Together these used 8.5 vCPU-hours.", "These runs were for 5 cuts of its faces together."]}}